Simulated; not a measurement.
{"formula": "K3ScMo3O12", "space_group": "Pca2_1", "property": "refractive index and optical absorption", "method": {"name": "r²SCAN by independent particles, moved to HSE06's gap, without excitons, local fields, phonons or spin–orbit coupling", "program": "dft", "known_error": "In our tests on 54 crystals with direct gaps over 1.2 eV, it missed the refractive index measured below the gap by 3% on average, while Abbe numbers were about a quarter too high, and absorption near the edge was often only half the measured."}, "notes": ["The onsets share the error of HSE06's gap. In our tests on 35 oxides of early transition metals to which it gave over 4 eV, HSE06's gap was always wider than the measured one, mostly an edge of absorption, by 1.0 eV on average.", "Coordinates of k are in the reciprocal axes of the conventional cell.", "The remaining notes are on the crystal's structure and ground state.", "In a wide-gap oxide of Ti, V, Nb, Ta, Mo or W, the gap in r²SCAN is typically 0 to 15% below the measured edge of absorption, by our tests."], "caution": "The crystal's structure or ground state is in some doubt; see the notes after the results.", "structure": {"cell": {"a": 10.895, "b": 9.346, "c": 13.682}, "sites": [["K", "4a", 0.0176, 0.0278, 0], ["K", "4a", 0.2237, 0.6815, 0.0143], ["K", "4a", 0.2294, 0.0451, 0.7173], ["Sc", "4a", 0.2615, 0.4342, 0.2658], ["Mo", "4a", 0.0378, 0.7534, 0.7534], ["Mo", "4a", 0.0581, 0.7516, 0.2661], ["Mo", "4a", 0.1695, 0.3166, 0.5129], ["O", "4a", 0.0158, 0.2761, 0.4955], ["O", "4a", 0.0783, 0.8813, 0.1751], ["O", "4a", 0.0692, 0.8998, 0.8279], ["O", "4a", 0.1266, 0.8129, 0.3733], ["O", "4a", 0.1257, 0.2752, 0.2461], ["O", "4a", 0.1034, 0.2745, 0.7859], ["O", "4a", 0.1165, 0.5994, 0.7982], ["O", "4a", 0.0971, 0.7992, 0.6386], ["O", "4a", 0.1317, 0.5905, 0.2276], ["O", "4a", 0.1876, 0.4266, 0.619], ["O", "4a", 0.2242, 0.4249, 0.4139], ["O", "4a", 0.2488, 0.155, 0.5265]], "relaxed_in": "r²SCAN", "starting_structure": "a measured one from the Crystallography Open Database"}, "values": {"refractive_index_at_long_wavelengths": 1.79, "electronic_permittivity": 3.19, "refractive_index_at_589_nm": 1.82, "refractive_index_at_589_nm_by_polarisation": {"along a": 1.82, "along b": 1.83, "along c": 1.81}, "birefringence_at_long_wavelengths": 0.017, "birefringence_at_589_nm": 0.019, "abbe_number": 31, "onset_of_direct_absorption_at_1_per_μm_eV": 5.59, "onset_above_band_gap_eV": 0.03, "onset_of_direct_absorption_at_10_per_μm_eV": 5.74, "direct_absorption_at_589_nm_per_μm": 0, "efficiency_of_an_ideal_solar_cell_0.5_μm_thick_by_direct_absorption_percent": 0.0}, "ground_state": {"method": "r²SCAN", "program": "dft", "energy_above_hull_meV_per_atom": 1, "magnetic_order": "none"}, "notes_on_the_results": {"notes": ["Every transition is moved up by 1.11 eV, which makes the least direct gap 5.58 eV, as in HSE06. The band gap in HSE06 is 5.55 eV, and without phonons nothing is absorbed between the two.", "The transition across r²SCAN's least direct gap, at the zone-boundary point k = (0, 0.5, 0), is weak: its Kane energy 2|p|²/m is 0.10 eV, as a mean over polarisations (0.00 along a, 0.00 along b and 0.29 along c). That is summed over the 2 transitions within about 0.03 eV of the lowest. The first transition at that point whose mean Kane energy is 1 eV or more lies 0.27 eV higher.", "The polarisations' onsets lie close together: their spread, from where one reaches 1 per μm to where all do, is 0.04 eV.", "Up to 13 eV, the mean ε₂, smoothed by 0.1 eV, has peaks of 5.9 at 6.3 eV and 4.0 at 9.2 eV.", "The remaining notes are on the crystal's structure and ground state.", "The crystal's relaxation moved far from the starting structure."]}, "run_times": {"this_property": ["HSE06 single point with band energies (76 atoms, 4 k-points, bands at 6 k-points): 2.6 min on 32 vCPUs (Intel Xeon).", "r²SCAN single point with independent-particle optics (76 atoms, 18 k-points, 656 bands, k·p interpolation between the k-points): 6.5 min on 16 vCPUs (Intel Xeon).", "r²SCAN single point with independent-particle optics (76 atoms, 18 k-points, 1 k-point for the optics, 226 empty bands): 2.9 min on 16 vCPUs (Intel Xeon).", "Together these used 3.9 vCPU-hours."]}}